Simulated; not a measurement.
{"formula": "ZnPt2O6", "space_group": "P-31m", "property": "relaxed structure and formation energy", "method": {"name": "r²SCAN", "program": "our DFT code", "known_error": "On oxides and halides in our tests, it missed measured formation enthalpies by 0.07 eV per atom and volumes by 1% on average. Its competing phases and elements may have used any of our builds. Put on one zero, their energies agreed within 0.13 meV per atom in nine of ten, but about one magnetic run in fifty ended in another state."}, "notes": ["A learned potential took the relaxation's first steps, and DFT finished it. No distortion of lower symmetry was looked for, except any that an order of spins or orbitals brings, so the crystal may be unstable against one.", "The values with spin–orbit coupling rest on a further run, with no atom moved and the spins started along c. All the others leave it out. In our tests on six compounds, our DFT code and VASP differed by 0.01 eV per atom on average in the coupling's effect on the formation energy.", "The hull is built from a list of measured and predicted phases of these elements, in the same method. Most of those were relaxed by a learned potential and then loosely by DFT, which in a few left the potential's cell as it was.", "In our tests the cohesive energies of 22 transition metals missed by 0.4 eV per atom on average, and a compound carries its elements' errors in proportion.", "The states at the Fermi level are averaged over about 0.1 eV.", "The formation energy is relative to hcp Zn, fcc Pt and O₂ molecules.", "Our list of phases has no other structure of this formula, so none was compared.", "Without a U, r²SCAN can turn an insulating oxide or halide with moments into a metal.", "r²SCAN can give a metal moments that are too large, or that the real one lacks, and can choose the wrong order."], "caution": "Some of these results are doubtful; see the notes after them.", "structure": {"cell": {"a": 5.154, "c": 4.284}, "sites": [["Zn", "1a", 0, 0, 0], ["Pt", "2d", "1/3", "2/3", 0.5], ["O", "6k", 0.3496, 0, 0.255]], "relaxed_in": "r²SCAN", "before_relaxation": {"source": "a calculated one from the Alexandria database", "space_group": "P-31m", "cell": {"a": 5.229, "c": 4.373}, "sites": [["Zn", "1a", 0, 0, 0], ["Pt", "2d", "1/3", "2/3", 0.5], ["O", "6k", 0.3512, 0, 0.2552]]}}, "values": {"formation_energy_eV_per_atom": -0.671, "energy_above_hull_meV_per_atom": 124, "cohesive_energy_eV_per_atom": 3.99, "band_gap_eV": 0.0, "states_at_fermi_level_per_eV_per_atom": 0.32, "unenhanced_sommerfeld_coefficient_mJ_per_K2_per_mol_of_atoms": 0.77, "density_g_per_cm3": 9.29, "volume_Å3_per_atom": 10.95, "magnetic_order": "ferromagnetic", "kind_of_order_is_decided_in_this_method": true, "net_moment_μB_per_formula_unit": 2.0, "formation_energy_with_spin_orbit_eV_per_atom": -0.697, "band_gap_with_spin_orbit_eV": 0.0, "states_at_fermi_level_with_spin_orbit_per_eV_per_atom": 0.45, "dimensions_of_bonding": 3, "is_polar": false, "nearest_neighbours_Å": {"Pt–O": 1.98, "Zn–O": 2.11}, "neighbours": {"Zn": "6 O at 2.11 Å [ZnO₆ octahedron, angles 84 to 96°]", "Pt": "6 O at 1.98 Å [PtO₆ octahedron, angles 82 to 94°]", "O": "2 Pt at 1.98 Å and 1 Zn at 2.11 Å"}, "shortest_distances_of_other_pairs_Å": {"Pt–Pt": 2.98, "Zn–Pt": 3.67}, "lowest_mixture_of_other_formulas": [{"formula": "PtO2", "space_group": "Pnnm", "share_of_atoms": 0.5, "formation_energy_eV_per_atom": -0.625, "structure_is_from": "the Materials Project"}, {"formula": "Zn2PtO4", "space_group": "P4_322", "share_of_atoms": 0.389, "formation_energy_eV_per_atom": -1.233, "structure_is_by_analogy": true}, {"formula": "O2", "space_group": "C2/m", "share_of_atoms": 0.111, "formation_energy_eV_per_atom": -0.028, "structure_is_from": "the Materials Project"}], "energy_above_that_mixture_meV_per_atom": 124}, "notes_on_the_results": {"notes": ["Through its 6 O, Zn shares corners with 12 Pt. Through its 6 O, Pt shares edges with 3 Pt, and corners with 6 Zn.", "The Pt ions lie on a symmetry axis and, by a rough count from the net moment, may have their d level partly filled, and no run started from a Jahn–Teller distortion that alternates from ion to ion. So r²SCAN could have missed a gap that needs such a distortion, or an order of the orbitals or charges."]}, "run_times": {"relaxation_and_ground_state": ["The learned potential PET-MAD, first guess at the structure, which DFT may not use (9 atoms): 9 s on 4 vCPUs (AMD EPYC).", "Our DFT code, r²SCAN single point, 7 runs: from 6 s (9 atoms, 252 k-points, light settings) to 14 s (18 atoms, 144 k-points, spin-polarised, light settings) on 4 vCPUs (AMD EPYC), summing to 74 s.", "Our DFT code, r²SCAN single point, 7 runs (spin-polarised): from 8 s (18 atoms, 126 k-points, light settings) to 24 s (18 atoms, 486 k-points) on 16 vCPUs (AMD EPYC), summing to 83 s.", "Our DFT code, r²SCAN relaxation, 5 runs (spin-polarised): from 13 s (9 atoms, 576 k-points, 6 steps) to 33 s (36 atoms, 147 k-points, 6 steps) on 16 vCPUs (AMD EPYC), summing to 2.2 min.", "Our DFT code, r²SCAN single point with band energies, 3 runs (9 atoms, 1,200 k-points, spin-polarised): from 10 s (bands at 12 k-points) to 12 s (bands at 45 k-points) on 16 vCPUs (AMD EPYC), summing to 34 s.", "Our DFT code, r²SCAN single point with density of states (9 atoms, 252 k-points, 2,016-point k-mesh for the density of states, spin-polarised): 9 s on 16 vCPUs (AMD EPYC).", "Our DFT code, r²SCAN+SOC single point with density of states (9 atoms, 252 k-points, 2,016-point k-mesh for the density of states): 22 s on 16 vCPUs (AMD EPYC).", "Together these used 80 vCPU-minutes."]}}